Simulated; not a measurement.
{"fragment": "O", "formula": "O", "covered_by": "(Cp)*, 3 in the cell, or 1.8 a nm²", "abbreviations": {"Cp": "cyclopentadienyl, C5H5"}, "face": "Ru(10-15)", "about": "Part of a network of reactions for the thermal atomic layer deposition of Ru on itself. The slab was cut from the crystal at rev-vdW-DF2's lattice (a = 2.711, c = 4.276 Å), and is 7.2 Å thick, with its lowest 50% of atoms held. It has narrow (0001) terraces, between steps of both close-packed sorts. In rev-vdW-DF2's tests of this slab with Cl, CO and an adatom, a finer k-mesh than the energies' moved an energy of adsorption by up to 0.01 eV (0.6%), a wider cell (where the site was the same) by 0.01 eV (0.6%), and more held layers by 0.13 eV (7.0%), where the percentages are of those energies' mean size.", "method": "Plane-wave PAW DFT in our DFT code. rev-vdW-DF2 made the structures and vibrations, from starts that learned potentials proposed, and r²SCAN+rVV10, optB88-vdW and RPBE are single points on those structures. optB88-vdW is close kin to rev-vdW-DF2, so their agreement shows little. RPBE has no dispersion, so it binds large fragments too weakly, to the slab and to each other. A star marks what is adsorbed. Energies are electronic, with no zero-point energy unless they say so. PET-MAD ran with D3 dispersion. The slab is Ru100, with its lowest 50 atoms held, in a cell of 1.69 nm² by 22.5 Å, with a dipole correction. Its k-mesh is 2×2 shifted for structures and 2×2 shifted for energies, which are extrapolated from a Gaussian smearing of 0.2 eV. Each energy had a search for lower electronic states. rev-vdW-DF2's also tested for a magnet, and the other methods have spin only where it found one. In a bond or a structure the slab's atoms are marked (s) and the layer's (l), and z is from the slab's highest atom under the layer alone. Atoms count as bonded within 1.22 times the sum of their covalent radii plus 0.1 Å, and hollows of different stacking aren't told apart. Wavenumbers are with the slab held still, so by the reduced mass the stretch of a bond to one of its atoms is too low, by up to about half where that atom is much the lighter. The layer is held still too, so the stretch of a heavy atom's bond to one of its light atoms can be several times too low. The layer's copies are spectators, and whatever the equation names is added to them. Every structure has that same count, which stay whole on the slab but are arranged anew, and its energy is taken against the layer alone, as its own search arranged it, which needn't be the lowest way. What is added can squeeze the spectators into the rest of a small cell, which can cost more than on a wide face at this coverage. Only a metal atom that is added, bare or in a complex, may bond to spectators, and not if one of its ligands is their like. Any other bond to one counts as another species, and so as another step. Whether such a layer would form, or last at a process's temperature, isn't tested here.", "the_layer_alone_in_rev-vdW-DF2": {"copies_by_their_bonds": {"C to 1 Ru (×4); C to 2 Ru": 2, "C to 1 Ru (×5)": 1}}, "known_errors": ["Against 9 binding energies of H, O and small molecules on Ru, Rh and Ir, derived from measurements, the mean absolute error was 0.33 eV (29% of the mean size) in rev-vdW-DF2, 0.49 (43%) in r²SCAN+rVV10, 0.33 (29%) in optB88-vdW and 0.29 (25%) in RPBE. In rev-vdW-DF2, all of them were too strong. RPBE's error is mostly that of NH₃ and two alkanes, which it binds too weakly or not at all. In rev-vdW-DF2, 7 differences between them of over 0.2 eV (0.61 on average) were 25% off, and 100% had the right sign. So rev-vdW-DF2 missed our pass mark (0.2 eV and 25%, with differences under 50% off and 85% right in sign). Trends between faces are barely tested. No measured case had a halogen, a precursor or a large ligand, or was on Mo or a compound.", "That check is of clean faces. Among spectators only two values were checked, water's binding among O on Ru and CO's barrier to burning among O on Rh (with 0.44 of a layer, against the measured 0.5), and the mean absolute error was 0.18 eV (20% of the mean size) in rev-vdW-DF2, 0.33 (37%) in r²SCAN+rVV10, 0.18 (21%) in optB88-vdW and 0.27 (30%) in RPBE. These are too few for a pass.", "A lower arrangement may exist. A fragment that is no step's reactant has seldom had such a start.", "Of 161 random states and tops on covered faces, a search twice as long from another seed found one lower by over 0.1 eV for 29 (18%), by 1.12 eV at most, and only a higher one for 25. It found one for 1 of the 2 that had none.", "In 14 random cases with no spin in the narrower cells, VASP's r²SCAN+rVV10 gave the saddles' heights over their two ends within 0.008 eV of this program's on average (1.0% of their mean size), and 0.04 eV at worst."], "search": "The learned potential PET-MAD relaxed 66 starts, and then 32 changes to the lowest. Some were set aside, as a spectator broke up (4 starts); it bonded to a spectator (1 start). Another learned potential relaxed the lowest again. DFT relaxed 5 of the proposed structures.", "reaction": "H2O(g) → O* + H2(g)", "its_energy_eV": {"covered": {"rev-vdW-DF2": -0.9, "r²SCAN+rVV10": -0.95, "optB88-vdW": -0.96, "RPBE": -0.55, "range": "0.41 eV, 49% of their mean size (0.06 eV without RPBE)", "signs": "agree"}, "clean": {"rev-vdW-DF2": -0.78, "r²SCAN+rVV10": -0.83, "optB88-vdW": -0.83, "RPBE": -0.46}}, "rise_from_the_clean_face_eV": {"rev-vdW-DF2": -0.12, "r²SCAN+rVV10": -0.13, "optB88-vdW": -0.13, "RPBE": -0.09, "range": "0.04 eV, 34% of their mean size (0.01 eV without RPBE)", "signs": "agree"}, "in_rev-vdW-DF2": {"bonded": "O to 2 Ru", "bonded_on_the_clean_face": "O to 2 Ru", "bonds_to_the_slab_Å": {"O1–Ru(s)": [1.9, 1.9]}, "bader_charge_e": -0.86, "work_function_eV": {"the_layer_alone": 3.99, "with_it": 4.1}, "wavenumbers_cm-1": "178 407 541", "to_the_nearest_spectators_Å": ["O1–H(l) 2.51", "O1–H(l) 3.69", "O1–H(l) 5.01"], "structure_Å": "O1 0.00 0.00 1.28; Ru(s) -0.47 1.36 0.04; Ru(s) 0.92 -1.12 0.05; H(l) -2.12 -1.32 1.53; H(l) -0.61 3.45 2.44; H(l) 4.98 0.16 1.77"}, "notes": ["Some of the clean face's values are from a cell of another width."], "run_times": ["a search for a fragment's layers with the learned potential PET-MAD (200 atoms): 5,025 s on 16 vCPUs (AMD EPYC).", "anneals by molecular dynamics, and relaxations with a learned potential, and not DFT (130 atoms): 131 s on one shared H100.", "relaxations with a learned potential, and not DFT, 2 runs (130 to 131 atoms): 1 to 2 s each on one shared H100.", "rev-vdW-DF2 relaxation of a slab in our DFT code, 9 runs (130 to 131 atoms): 645 to 1,445 s each on 16 vCPUs (AMD EPYC, Intel Xeon).", "rev-vdW-DF2 single point on a slab in our DFT code, with a search for lower electronic states, 4 runs (130 to 131 atoms): 76 to 840 s each on 16 vCPUs (AMD EPYC).", "a search for a fragment's poses with the learned potential PET-MAD (101 atoms): 71 s on 16 vCPUs (AMD EPYC).", "a search for a fragment's poses among spectators with the learned potential PET-MAD (131 atoms): 444 s on 16 vCPUs (AMD EPYC).", "r²SCAN+rVV10 single point on a slab in our DFT code, with a search for lower electronic states, 2 runs (130 to 131 atoms): 612 to 1,019 s each on 16 vCPUs (Intel Xeon).", "optB88-vdW single point on a slab in our DFT code, with a search for lower electronic states, 2 runs (130 to 131 atoms): 98 to 101 s each on 16 vCPUs (AMD EPYC).", "RPBE single point on a slab in our DFT code, with a search for lower electronic states, 2 runs (130 to 131 atoms): 100 to 101 s each on 16 vCPUs (AMD EPYC, Intel Xeon).", "rev-vdW-DF2 force constants of an adsorbate by finite differences in our DFT code (131 atoms): 424 s on 16 vCPUs (Intel Xeon)."]}